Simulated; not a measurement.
{"formula": "V2S9", "space_group": "C2/c", "property": "band gap and magnetic moments under pressure", "method": {"name": "r²SCAN+rVV10, from cells of slightly less and more volume with the shape and atoms relaxed, at 0 K", "program": "dft", "known_error": "In our tests of r²SCAN on nine mostly stiff crystals without moments, the gap's dE/d ln V was on average 1.0 eV from the measured one and its dE/dP 7 meV per GPa, though a soft crystal's error per GPa can be many times that, and those tests say nothing of a magnet's slopes."}, "notes": ["Its molecules, chains or layers are only weakly bound to one another, so the modulus, and any slope per GPa, is rough.", "The remaining notes are on the crystal's structure and ground state.", "Without a U, the gap in r²SCAN+rVV10 of a compound with moments on an open d shell can be several times too narrow.", "r²SCAN+rVV10 can choose the wrong magnetic order, or give one to a crystal that really has none."], "caution": "Some of these results are doubtful; see the notes after them.", "structure": {"cell": {"a": 10.148, "b": 11.876, "c": 7.715, "beta": 95.23}, "sites": [["V", "8f", 0.1279, 0.2324, 0.4107], ["S", "4e", 0, 0.0882, 0.25], ["S", "8f", 0.0594, 0.1539, 0.974], ["S", "8f", 0.1014, 0.3028, 0.1028], ["S", "8f", 0.1672, 0.3454, 0.6668], ["S", "8f", 0.2357, 0.411, 0.451]], "relaxed_in": "r²SCAN+rVV10", "starting_structure": "a guess, made by putting other elements into another crystal's structure, and relaxing or resizing it with learned potentials"}, "values": {"gap_slope_with_pressure_meV_per_GPa": -77.9, "gap_slope_with_log_volume_eV": 1.32, "least_direct_gap_slope_with_log_volume_eV": 1.4, "log_moment_slope_with_log_volume": 1.26, "hydrostatic_bulk_modulus_GPa": 16.9}, "ground_state": {"method": "r²SCAN+rVV10", "program": "dft", "energy_above_hull_meV_per_atom": 25, "band_gap_eV": 1.22, "magnetic_order": "antiferromagnetic"}, "notes_on_the_results": {"notes": ["With 2% less and more volume (steps of 0.02 in ln V), and the shape and atoms relaxed, in the same magnetic order, the pressure changes by +0.37 and −0.31 GPa, which is a bulk modulus of 16.9 GPa. Each 1% of volume changes a by 0.22%, b by 0.50% and c by 0.31%, and the angles too.", "The r²SCAN+rVV10 gap changes by −27 meV when squeezed and by +25 meV when stretched, so dE/d ln V is 1.32 eV and dE/dP is −77.9 meV per GPa.", "The least direct gap changes by −29 meV when squeezed and by +27 meV when stretched, so its dE/d ln V is 1.40 eV and its dE/dP is −82.7 meV per GPa.", "The integral of the spin density's size, which is 0.20 μB per atom, changes by −2.64% when squeezed and by +2.39% when stretched, so d ln m/d ln V is 1.26.", "Its elastic constants didn't settle whether the structure is mechanically stable, and these results are for it with its symmetry kept."]}, "run_times": {"this_property": ["r²SCAN+rVV10 relaxation in a fixed cell, 7 runs (44 atoms, 54 k-points, spin-polarised): from 53 s (2 steps) to 2.3 min (7 steps) on 16 vCPUs (AMD EPYC), summing to 11 min.", "r²SCAN+rVV10 single point with band energies, 3 runs (44 atoms, 54 k-points, bands at 25 k-points, spin-polarised): 48 to 49 s each on 16 vCPUs (AMD EPYC), summing to 2.4 min.", "Together these used 3.7 vCPU-hours."]}}